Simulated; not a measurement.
{"formula": "CaNi12P6", "space_group": "R-3m", "property": "optical response and colour of a metal", "method": {"name": "r²SCAN", "program": "dft", "known_error": "In our tests on 21 metals, its reflectance near 633 nm missed the measured one by 4 percentage points in the median, but by 19 to 28 in copper, TiN and AuAl₂, and in an earlier test by 38 in VN."}, "notes": ["The spectrum is that of independent particles, without local fields or spin–orbit coupling. The free electrons' damping isn't calculated, but taken as 0.1 eV. The transitions between bands are smeared by 0.1 eV, and their lifetimes, which would smooth peaks and dips, are left out.", "A reflectance is a flat surface's at normal incidence, and the colour is that of its mirror reflection in daylight. They and ε are means over polarisations. The film is free-standing and has that mean ε, and the sunlight is AM1.5G. The sphere is far smaller than the wavelength, and a value for a range is a mean over photon energy.", "The lowest plasmon is taken as the first energy at which ε₁ rises through zero with an ε₂ under 2, or under 5 if that zero is sharp. The strongest peak of energy loss can lie far higher. Over 8 eV ε₁ often grazes zero, so the plasmon can be many eV wide, and another zero could have counted. Its energy hasn't been tested against measurement."], "values": {"unscreened_plasma_energy_of_free_electrons_eV": 2.16, "polarisation_of_plasmon_and_onset": "none, as they are those of the mean ε", "lowest_plasmon_eV": 19.75, "interband_onset_eV": null, "reflectance_percent": {"450 nm": 41, "550 nm": 42, "633 nm": 47, "650 nm": 48}, "permittivity_at_633_nm": {"ε1": 0.1, "ε2": 13}, "interband_ε2": {"0.5 eV": 58, "0.75 eV": 45, "1 eV": 41, "1.25 eV": 31, "1.5 eV": 21, "2 eV": 13, "3 eV": 12, "5 eV": 6.3}, "colour_CIELAB": {"L*": 72, "a*": 3, "b*": 2, "C*": 3}, "sunlight_absorbed_by_an_opaque_piece_percent": 47, "daylight_through_a_10_nm_film_percent": 35, "width_of_hyperbolic_range_eV": 0.0, "absorption_of_a_small_sphere_in_water_um2_per_um3": {"400 to 700 nm": 18, "700 to 1350 nm": 6.1}, "mean_interband_ε2_from_800_to_2500_nm": 38}, "structure": {"cell": {"a": 10.117, "c": 8.068}, "sites": [["Ca", "3a", 0, 0, 0], ["Ni", "18g", 0.3699, 0, 0.5], ["Ni", "18h", 0.094, 0.906, 0.3677], ["P", "18h", 0.1441, 0.8559, 0.6219]], "relaxed_in": "r²SCAN", "starting_structure": "a calculated one from the Alexandria database"}, "ground_state": {"method": "r²SCAN", "program": "dft", "energy_above_hull_meV_per_atom": 98, "magnetic_order": "none"}, "notes_on_the_results": {"notes": ["The free electrons' plasma energy is 2.16 eV (2.1 across c and 2.2 along c). The mean ε₁ first rises through zero at 0.37 eV, but with an ε₂ of 79 that is too damped to count as a plasmon. The lowest zero that is sharp, or has little loss, is the plasmon at 19.75 eV.", "The mean ε₂ of the transitions between bands is already over 1 at 0.3 eV, the lowest energy that is looked at, so no onset is given. A clear window, in which it stays under 1 just above the plasmon, is looked for only where the plasmon lies under 5 eV.", "At 633 nm, by axis, ε is 0.98 + 14i across c and −1.6 + 11i along c.", "The absorption of a small sphere of it in water has no strong, clear peak between 0.5 and 5 eV, but rises to 56 μm² per μm³ by 5 eV. The sphere's plasmon needs ε₁ near −3.5 and a small ε₂.", "From 4.63 eV to 5.48 eV, ε₁ is negative for one polarisation and positive for another, and that is the widest of several such stretches. But to count as hyperbolic it has to be larger in size than ε₂ in both, and no such range is 0.05 eV wide. Within that stretch it comes nearest at 5.00 eV, where ε is 1.7 + 5.7i across c and −1.3 + 7.5i along c."]}, "run_times": {"this_property": ["r²SCAN single point with independent-particle optics (19 atoms, 7×7×7 k-mesh, 270 bands, k·p interpolation between the k-points): 86 s on 16 vCPUs (Intel Xeon)."]}}